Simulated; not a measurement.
{"formula": "WSe2", "space_group": "P6_3/mmc", "property": "point defect", "of": {"defect": "H on Se's site"}, "method": {"name": "DD-RSH-CAM supercell at one k-point, with the atoms relaxed from where r²SCAN+rVV10 left them after a search in PBEsol, and corrected for its size, with r²SCAN+rVV10's changes of energy in a larger supercell of 114 atoms", "program": "VASP 6.6.1, with our DFT code for the band gap and the permittivities, and pydefect 0.10.1 for the correction", "known_error": "This sort of defect wasn't checked systematically, but donors' levels deeper than 0.1 eV were 0.4 eV from measured ones on average, and anion vacancies' 0.2 eV; those tests had no larger supercell and no relaxation in the hybrid. This method failed a later check on impurities of many sorts, though it would have passed without the cases in Ge. It missed 6 of 24 measured levels, and we allowed at most a fifth. With each missed one put at a band edge, it was off by 19% of the gap on average, and a guess of mid-gap by 28%. That leaves out 82 more, which it hadn't settled or hadn't been run for. Of the 17 in hosts other than Ge it missed 3, and was off by 14%, against that guess's 25%."}, "notes": ["Charges from +1 to −1 were calculated, in a supercell of 54 atoms whose images lie 9.9 Å apart. There, at one mean-value k-point, away from Γ, VASP relaxed eleven defect structures with PBEsol, and then, with r²SCAN+rVV10, the best at each charge that the defect held. A relaxation stops, often at its first step in the second functional, once it is predicted to gain under 4 meV more in the first or 8 meV in the second, and that gain is counted. One that runs out of steps may have up to 50 meV left. The size correction (after Kumagai and Oba) uses a static permittivity of 6.4 to 14.6 by axis.", "Only the nearest neighbours are listed, so longer bonds may be left out.", "The remaining notes are on the crystal's structure and ground state.", "The gap in r²SCAN+rVV10 is typically 20 to 30% too narrow, by our tests."], "caution": "Some of these results are doubtful; see the notes after them.", "values": {"host_band_gap_eV": 1.52, "stable_charges": [1, 0, -1], "transition_levels": [{"charges": "+1/0", "above_valence_band_eV": 0.42, "below_conduction_band_eV": 1.1}, {"charges": "0/-1", "above_valence_band_eV": 1.09, "below_conduction_band_eV": 0.43}], "capture_of_a_carrier": {"charge_before": -1, "captures": "hole", "zero_phonon_line_eV": 1.09, "relaxation_energy_eV": 0.24, "mean_phonon_energy_meV": 55, "huang_rhys_factor": null, "classical_barrier_to_nonradiative_capture_eV": 0.78, "emission_peak_if_radiative_eV": 0.86, "emission_width_at_300_K_eV": 0.3}}, "structure": {"cell": {"a": 3.3, "c": 13.149}, "sites": [["W", "2c", "1/3", "2/3", 0.25], ["Se", "4f", "1/3", "2/3", 0.6233]], "relaxed_in": "r²SCAN+rVV10", "starting_structure": "a measured one from the Crystallography Open Database"}, "ground_state": {"method": "r²SCAN+rVV10", "program": "our DFT code", "energy_above_hull_meV_per_atom": 0, "magnetic_order": "none"}, "notes_on_the_results": {"notes": ["VASP then relaxed the perfect cell and three of the defect's structures in DD-RSH-CAM, on the same lattice but without dispersion forces. The perfect cell's atoms moved by up to 0.02 Å, which gained 0.21 eV, and the defect's structures were given the same moves beforehand. The valence-band top is the perfect cell's highest level, moved by r²SCAN's step from its k-point to the true top. The gap of 1.52 eV is DD-RSH-CAM's by our DFT code on r²SCAN's structure, plus the 0.02 eV by which relaxing widened it at the cell's k-point. These values leave out spin–orbit coupling, which narrows the ground state's gap by 0.08 eV. DD-RSH-CAM's share of exact exchange falls from 100% at short range to 8% at long range, which is the inverse of the crystal's electronic permittivity, and is half way between at 0.4 Å. Where a band edge is made of d levels whose shell isn't full, DD-RSH-CAM's gap can be far too wide: by 1 to 3 eV in the monoxides from MnO to NiO (Liu et al., 2020, J. Phys.: Condens. Matter 32, 015502). In our tests it is 0.7 eV too wide in TiO₂, whose shell is empty, and in LiCoO₂, whose cobalt has no moment, it is 6.5 eV where HSE06 gives 4.2.", "With r²SCAN+rVV10, VASP also relaxed the states that are stable or nearly so in a larger supercell, of 114 atoms whose images lie 14.4 Å apart, and corrected them likewise. That changed their energies by −0.12 eV at +1, −0.07 eV at 0 and −0.12 eV at −1. DD-RSH-CAM wasn't run in that cell, and its energies at those charges are given the same changes.", "As the Fermi level rises through the gap, the defect's charge goes from +1 to 0, then −1. (+1/0) lies 0.42 eV above the valence-band top and 1.10 eV below the conduction-band bottom. (0/−1) lies 1.09 eV above the valence-band top and 0.43 eV below the conduction-band bottom.", "Counting from the valence-band top, the study from r²SCAN+rVV10's energies, in HSE06's gap of 1.5 eV, has (+1/0) at 0.44 eV; (0/−1) at 1.01 eV. That puts (+1/0) 1.06 eV and (0/−1) 0.49 eV below HSE06's conduction-band bottom.", "At a charge of +1, it has 3 W at 2.06 Å, where Se had 3 W at 2.51 Å, and lies 0.7 Å off the site. At a charge of 0, with one unpaired electron and 56% of the atoms' spin on one W, it has 3 W at 2.01 to 2.10 Å, where Se had 3 W at 2.51 Å, and lies 0.7 Å off the site. At a charge of −1, it has 3 W at 1.81 to 2.37 Å, where Se had 3 W at 2.51 Å, and lies 0.8 Å off the site.", "The defect's own relaxation in DD-RSH-CAM gained 0.01 eV at +1, 0.02 eV at 0 and 0.01 eV at −1.", "At a charge of −1 the defect can capture a hole from the valence-band top, which frees 1.09 eV. The atoms then move, by 2.6 amu^½ Å in mass-weighted distance, and give 0.24 eV to phonons, so the emission peaks at 0.86 eV. By the forces that set off that motion, the phonons' mean energy is 55 meV, and so the Huang–Rhys factor is 4.3. That makes the band 0.27 eV wide at half its height in the cold, and 0.30 eV at 300 K. The two states' parabolas cross 0.78 eV up, which is the classical barrier to capture without light. Any error in DD-RSH-CAM's gap passes into these energies. Stiff modes rule the phonons' mean energy, and far softer ones the atoms' motion, so that Huang–Rhys factor can't be trusted. This hybrid's light wasn't checked against measurement.", "In r²SCAN another spin lay about as low at a charge of −1. The hybrid wasn't run with that spin, so such a charge may be more stable than it seems here.", "The functionals r²SCAN+rVV10, HSE06 and DD-RSH-CAM agree that this defect can turn positive (a donor level) or negative (an acceptor level), and that it is stable at a charge of +1, 0 and −1. A level counts here however deep it is, and needn't dope the crystal. Of the levels that can be compared, (0/−1) differs most: r²SCAN+rVV10, HSE06 and DD-RSH-CAM put it 67%, 71% and 72% of the way up their gaps, and differ by 5% of the gap. These results aren't independent: each hybrid starts from r²SCAN+rVV10's structures and spins and tries no other charge, and r²SCAN+rVV10 takes HSE06's band edges.", "Across a series of dopants on Se's site in this crystal, r²SCAN+rVV10 and HSE06 mostly agree on the trend of the levels that both give as values. Among 6 dopants, 19 pairs of those levels have the same charges and lie at least 5% of the gap apart in some functional, and both put 18 of these pairs in the same order. That leaves out any level that one of them doesn't settle, on which they may agree less. On whether a dopant can turn positive, negative, both or neither anywhere in the gap, they agree for 8 of the 8 whose stable charges both give. DD-RSH-CAM has too few of those levels to be compared."]}, "run_times": {"this_property": ["Our DFT code, r²SCAN DFPT permittivity and Born charges with their ground state (6 atoms, 128 k-points, further k-points of its own for the field's response): 41 s on 4 vCPUs (Intel Xeon).", "Our DFT code, RPA@r²SCAN dielectric matrix at one q-point with its ground state (6 atoms, 9 k-points, 1,113 empty bands, 150 eV screening cutoff): 21 s on 16 vCPUs (Intel Xeon).", "Our DFT code, DD-RSH-CAM single point (6 atoms, 128 k-points): 33 s on 16 vCPUs (Intel Xeon).", "Our DFT code, DD-RSH-CAM's screened stand-in single point with band energies (6 atoms, 128 k-points, bands at 3 k-points): 23 s on 16 vCPUs (AMD EPYC).", "Our DFT code, r²SCAN single point, 2 runs (6 atoms): 4 s (363 k-points) and 6 s (98 k-points) on 4 vCPUs.", "Our DFT code, r²SCAN single point with band energies, 3 runs (6 atoms): from 4 s (98 k-points, bands at 27 k-points) to 15 s (243 k-points, bands at 4 k-points) on 4 vCPUs, summing to 28 s.", "Our DFT code, HSE06 single point with band energies (6 atoms, 128 k-points, bands at 3 k-points): 21 s on 16 vCPUs (AMD EPYC).", "Our DFT code, r²SCAN DFPT Γ-point phonons, permittivity and Born charges with their ground state (6 atoms, 128 k-points, further k-points of its own for the field's response): 44 s on 4 vCPUs (AMD EPYC 9R45).", "pydefect, finite-size charge corrections, 16 runs: 2 to 3 s each on 4 vCPUs (AMD EPYC), summing to 47 s.", "Its runs, timed or not, include those on the perfect crystal, and the semilocal search for the defect's structures."]}}